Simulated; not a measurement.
{"material": "amorphous Al₄₉Mg₂₆Si₁₃Y₁₂ oxide", "family": "silicate glasses and oxynitrides", "design": {"base": "Al", "second": "Si", "second_percent": 13, "third": "Y", "third_percent": 12, "fourth": "Mg", "fourth_percent": 26, "nitrogen": 0}, "nominal_atomic_percent": {"Al": 20.12, "Mg": 10.68, "O": 58.93, "Si": 5.34, "Y": 4.93}, "method": "One cell of this glass, which learned potentials quenched from the melt and DFT then relaxed. One cell's values scatter about the glass's. Springs kept the hot anions from pairing. So fast a quench leaves more disorder than a real glass has, and the composition may really crystallise or unmix. VASP then calculated the cells in r²SCAN+rVV10 at one k-point, without spin. A cell counts as relaxed if no force is over 0.15 eV/Å. A learned potential proposes how the ions follow a strain or a field, and directions in which it slides are pinned. That can leave one cell's modulus a fifth too high. The moduli are Voigt's averages, an upper bound. Neighbours are counted within 1.32 times the cation's usual distance to its three nearest anions, and their means are over the cations. The mean bond length averages each kind of bond's median. The formation energy is from the elements' crystals and molecules, whose runs had their own cutoff and k-meshes, with no correction. The electrons' responses are plain r²SCAN's. The spectrum is of independent electrons on a finer mesh, with the empty bands raised by HSE06's shift. Tauc's line is fitted where α is 30,000 to 200,000 per cm, and no gap is given where it ends well below the cells' lowest transitions. The index is at 633 nm, from ε∞ in a finite field, with that spectrum's dispersion.", "check_against_measurements": {"summary": "Against measurements on dense films and bulk glasses of oxides and oxynitrides, this method's mean error, and its root-mean-square error in a change, were: density 1% low and 5% (45 cases); Young's modulus 18% low and 21% (29 cases); index 1% high and 3% (34 cases); dielectric constant κ 3% low and 37% (76 cases); Tauc gap 13% low and 23% (31 cases, and 1 with no value). Over amorphous materials of all sorts, they were 1% high and 2% for 50 bond lengths, and 1% high and 13% for 53 coordination numbers. No formation energy or thermal conductivity was compared.", "properties": {"density": {"bar": "met", "least_change_taken_as_resolved": "12%"}, "Young's modulus": {"bar": "missed, with an error in a change of 21% (23% among films), against a bar of 11% and 64% for predicting no change", "least_change_taken_as_resolved": "26%"}, "refractive index": {"bar": "missed, with an error in a change of 4.1% among films, against a bar of 3.5% and 19% for predicting no change", "least_change_taken_as_resolved": "7%"}, "dielectric constant κ": {"bar": "missed, with an error in a change of 37% (45% among films), against a bar of 15% and 90% for predicting no change", "least_change_taken_as_resolved": "45%"}, "Tauc gap": {"bar": "missed, with an error in a change of 23%, against a bar of 9% and 39% for predicting no change", "least_change_taken_as_resolved": "26%"}, "mean bond length": {"bar": "missed, with an error in a change of 2.7% among films, against a bar of 2% and 22% for predicting no change", "least_change_taken_as_resolved": "4%"}, "mean coordination number": {"bar": "missed, with an error in a change of 13% (15% among films), against a bar of 10% and 69% for predicting no change", "least_change_taken_as_resolved": "17%"}}}, "atoms_in_the_cell": {"Al": 21, "Mg": 11, "O": 60, "Si": 5, "Y": 5}, "density_g_per_cm3": 3.358, "youngs_modulus_gpa": 129.394, "mean_coordination": 4.762, "mean_bond_length_angstrom": 1.928, "formation_energy_ev_per_atom": -3.243, "static_dielectric_constant": 9.082, "refractive_index": 1.698, "tauc_gap_ev": 5.578, "bulk_modulus_gpa": 100.455, "shear_modulus_gpa": 50.335, "electronic_dielectric_constant": 2.837, "hse06_gap_between_levels_at_gamma_ev": 5.44, "failures": [], "structure_from_the_learned_potential": {"cubic_cell_side_angstrom": 10.572, "positions_angstrom": {"Al": [[6.519, 8.411, 7.083], [7.107, 2.638, 4.731], [5.961, 6.543, 2.047], [0.017, 5.495, 3.658], [1.652, 4.648, 0.27], [6.484, 1.937, 9.948], [2.178, 9.111, 5.712], [2.05, 4.298, 5.545], [4.83, 8.19, 4.692], [4.636, 3.645, 5.475], [5.559, 0.381, 6.225], [4.672, 4.635, 0.093], [6.864, 9.204, 0.316], [0.474, 9.321, 8.222], [2.963, 3.547, 2.791], [0.147, 8.402, 3.612], [1.875, 7.685, 10.412], [10.064, 2.307, 1.131], [5.02, 7.563, 9.887], [0.454, 2.12, 9.263], [1.23, 0.848, 3.712]], "Mg": [[7.054, 5.159, 9.193], [9.914, 2.689, 4.345], [7.098, 0.723, 2.219], [1.744, 1.149, 6.553], [2.858, 6.603, 2.468], [4.101, 0.827, 4.04], [0.28, 6.807, 6.321], [8.691, 0.273, 9.313], [4.083, 9.25, 1.761], [9.743, 6.421, 0.788], [1.042, 10.185, 0.987]], "O": [[6.017, 3.619, 9.995], [7.016, 10.064, 6.728], [4.11, 3.042, 1.455], [4.666, 7.733, 3.012], [8.202, 8.889, 9.585], [10.251, 7.717, 8.082], [10.218, 0.995, 10.474], [6.916, 4.988, 1.797], [9.542, 7.86, 2.094], [7.845, 4.446, 7.522], [2.489, 8.229, 1.354], [1.057, 9.176, 9.878], [5.381, 1.935, 5.276], [1.87, 5.663, 6.623], [0.556, 8.568, 5.408], [3.368, 7.86, 5.62], [4.508, 0.762, 7.551], [2.764, 2.838, 6.254], [0.235, 1.192, 5.208], [9.63, 5.029, 2.161], [3.458, 4.38, 4.316], [7.814, 7.294, 7.474], [2.807, 0.474, 0.76], [1.082, 6.864, 3.416], [9.865, 10.495, 7.77], [5.229, 5.894, 9.327], [7.365, 9.379, 2.041], [2.0, 9.641, 7.394], [5.106, 9.903, 4.88], [7.637, 1.931, 8.599], [5.913, 7.334, 5.797], [1.942, 1.544, 8.586], [8.927, 8.936, 4.194], [3.081, 4.288, 9.856], [5.246, 8.383, 8.232], [8.653, 6.266, 9.75], [4.972, 0.618, 2.185], [6.436, 7.436, 0.542], [8.315, 3.72, 3.806], [2.494, 0.048, 4.913], [0.695, 4.089, 4.48], [4.601, 4.452, 7.034], [3.228, 7.598, 9.333], [0.939, 6.229, 10.542], [4.733, 1.441, 10.096], [8.319, 2.344, 6.082], [0.065, 1.868, 2.67], [1.999, 4.729, 1.981], [6.194, 4.191, 4.869], [7.186, 0.5, 0.165], [2.644, 1.902, 3.259], [5.029, 9.286, 0.033], [4.448, 5.801, 1.388], [0.797, 9.89, 2.899], [8.369, 2.834, 1.303], [7.681, 1.14, 3.986], [0.516, 3.322, 0.038], [7.221, 7.053, 3.325], [9.582, 6.099, 5.009], [10.008, 2.86, 8.062]], "Si": [[8.204, 4.182, 2.241], [8.764, 7.54, 8.78], [8.188, 8.285, 2.91], [4.071, 1.444, 1.06], [8.471, 2.961, 7.595]], "Y": [[7.534, 5.781, 5.513], [3.541, 10.107, 9.079], [3.755, 2.837, 8.29], [8.981, 0.019, 5.658], [3.841, 6.471, 7.406]]}}, "structure_relaxed_by_dft": {"cubic_cell_side_angstrom": 10.556, "positions_angstrom": {"Al": [[6.515, 8.397, 7.069], [7.097, 2.634, 4.723], [5.94, 6.532, 2.036], [0.019, 5.482, 3.649], [1.639, 4.639, 0.264], [6.474, 1.933, 9.926], [2.178, 9.089, 5.698], [2.044, 4.29, 5.536], [4.829, 8.172, 4.679], [4.623, 3.636, 5.465], [5.567, 0.383, 6.224], [4.659, 4.629, 0.095], [6.851, 9.189, 0.315], [0.476, 9.308, 8.205], [2.955, 3.549, 2.786], [0.139, 8.385, 3.618], [1.868, 7.677, 10.395], [10.046, 2.298, 1.123], [5.008, 7.557, 9.869], [0.458, 2.103, 9.243], [1.233, 0.852, 3.706]], "Mg": [[7.036, 5.15, 9.175], [9.892, 2.678, 4.34], [7.081, 0.722, 2.217], [1.748, 1.147, 6.542], [2.844, 6.596, 2.466], [4.103, 0.823, 4.042], [0.274, 6.785, 6.317], [8.672, 0.267, 9.295], [4.059, 9.246, 1.755], [9.725, 6.412, 0.786], [1.034, 10.154, 0.996]], "O": [[6.001, 3.612, 9.974], [7.021, 10.05, 6.727], [4.098, 3.053, 1.45], [4.662, 7.731, 2.996], [8.198, 8.869, 9.578], [10.239, 7.706, 8.073], [10.196, 0.986, 10.451], [6.892, 4.979, 1.788], [9.53, 7.849, 2.093], [7.839, 4.445, 7.512], [2.469, 8.22, 1.358], [1.055, 9.168, 9.859], [5.379, 1.931, 5.27], [1.865, 5.648, 6.624], [0.545, 8.559, 5.414], [3.359, 7.833, 5.587], [4.521, 0.775, 7.551], [2.777, 2.832, 6.234], [0.243, 1.196, 5.202], [9.613, 5.026, 2.156], [3.447, 4.382, 4.305], [7.802, 7.277, 7.465], [2.799, 0.463, 0.774], [1.081, 6.856, 3.424], [9.856, 10.49, 7.759], [5.214, 5.887, 9.315], [7.357, 9.369, 2.035], [2.006, 9.623, 7.378], [5.103, 9.884, 4.887], [7.639, 1.934, 8.59], [5.907, 7.318, 5.787], [1.954, 1.533, 8.573], [8.902, 8.909, 4.2], [3.069, 4.284, 9.836], [5.244, 8.375, 8.22], [8.64, 6.241, 9.737], [4.97, 0.631, 2.191], [6.423, 7.424, 0.535], [8.302, 3.715, 3.798], [2.496, 0.043, 4.9], [0.689, 4.075, 4.473], [4.609, 4.453, 7.019], [3.221, 7.593, 9.319], [0.932, 6.221, 10.524], [4.725, 1.441, 10.09], [8.308, 2.341, 6.07], [0.069, 1.862, 2.662], [1.976, 4.721, 1.98], [6.176, 4.182, 4.842], [7.172, 0.495, 0.155], [2.65, 1.9, 3.25], [5.015, 9.275, 0.041], [4.425, 5.8, 1.386], [0.79, 9.873, 2.907], [8.354, 2.829, 1.292], [7.68, 1.138, 3.978], [0.512, 3.309, 0.032], [7.198, 7.036, 3.314], [9.566, 6.087, 4.997], [10.014, 2.864, 8.038]], "Si": [[8.185, 4.178, 2.234], [8.751, 7.519, 8.769], [8.168, 8.267, 2.907], [4.058, 1.449, 1.066], [8.472, 2.96, 7.581]], "Y": [[7.519, 5.76, 5.503], [3.533, 10.106, 9.071], [3.763, 2.837, 8.277], [8.976, 0.016, 5.648], [3.836, 6.462, 7.393]]}}, "run_times": ["melt and quench on the learned potential PET-MAD-S 1.6 (with VASP's single points, to correct its pressure), 6 runs (97 to 102 atoms): 5,836 to 8,168 s each on 4 vCPUs (AMD EPYC).", "r²SCAN+rVV10 relaxation in VASP, 6 runs (97 to 102 atoms): 218 to 480 s each on 16 vCPUs (AMD EPYC, Intel Xeon).", "r²SCAN response to a field in VASP, 4 runs (97 to 102 atoms): 741 to 1,125 s each on 16 vCPUs (AMD EPYC, Intel Xeon).", "r²SCAN+rVV10 force constants in VASP, 4 runs (97 to 102 atoms): 361 to 935 s each on 16 vCPUs (AMD EPYC, Intel Xeon).", "r²SCAN+rVV10 elastic constants in VASP, 6 runs (97 to 102 atoms): 665 to 1,577 s each on 16 vCPUs (AMD EPYC, Intel Xeon).", "HSE06 levels in VASP, 4 runs (97 to 102 atoms): 111 to 201 s each on 16 vCPUs (Intel Xeon).", "r²SCAN optical spectrum in VASP, 4 runs (97 to 102 atoms): 427 to 629 s each on 16 vCPUs (AMD EPYC, Intel Xeon)."]}